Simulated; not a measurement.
{"formula": "Pd3Cu7", "space_group": "C2/m", "property": "optical response and colour of a metal", "method": {"name": "r²SCAN", "program": "dft", "known_error": "In our tests on 21 metals, its reflectance near 633 nm missed the measured one by 4 percentage points in the median, but by 19 to 28 in copper, TiN and AuAl₂, and in an earlier test by 38 in VN."}, "notes": ["The spectrum is that of independent particles, without local fields or spin–orbit coupling. The free electrons' damping isn't calculated, but taken as 0.1 eV. The transitions between bands are smeared by 0.1 eV, and their lifetimes, which would smooth peaks and dips, are left out.", "A reflectance is a flat surface's at normal incidence, and the colour is that of its mirror reflection in daylight. They and ε are means over polarisations. The film is free-standing and has that mean ε, and the sunlight is AM1.5G. The sphere is far smaller than the wavelength, and a value for a range is a mean over photon energy.", "r²SCAN puts the filled d bands of Cu too high, so any transitions from them begin too low, in a true metal by some tenths of an eV.", "The lowest plasmon is taken as the first energy at which ε₁ rises through zero with an ε₂ under 2, or under 5 if that zero is sharp."], "values": {"unscreened_plasma_energy_of_free_electrons_eV": 6.26, "least_unscreened_plasma_energy_over_polarisations_eV": 5.81, "polarisation_of_plasmon_and_onset": "in the direction in which the crystal conducts best", "lowest_plasmon_eV": null, "interband_onset_eV": null, "reflectance_percent": {"450 nm": 55, "550 nm": 62, "633 nm": 66, "650 nm": 66}, "permittivity_at_633_nm": {"ε1": -10, "ε2": 16}, "interband_ε2": {"0.5 eV": 55, "0.75 eV": 28, "1 eV": 21, "1.25 eV": 24, "1.5 eV": 24, "2 eV": 15, "3 eV": 9.8, "5 eV": 5.4}, "plasmonic_quality_−ε1/ε2_at_633_nm": 0.64, "colour_CIELAB": {"L*": 83, "a*": 1, "b*": 6, "C*": 6}, "sunlight_absorbed_by_an_opaque_piece_percent": 32, "daylight_through_a_10_nm_film_percent": 29, "width_of_hyperbolic_range_eV": 0.0, "absorption_of_a_small_sphere_in_water_um2_per_um3": {"400 to 700 nm": 20, "700 to 1350 nm": 4.7}, "mean_interband_ε2_from_800_to_2500_nm": 29}, "structure": {"cell": {"a": 13.3, "b": 3.747, "c": 5.191, "beta": 103.64}, "sites": [["Pd", "2a", 0, 0, 0], ["Pd", "4i", 0.197, 0, 0.6084], ["Cu", "2c", 0, 0, 0.5], ["Cu", "4i", 0.1997, 0, 0.1011], ["Cu", "4i", 0.4001, 0, 0.194], ["Cu", "4i", 0.4019, 0, 0.6952]], "relaxed_in": "r²SCAN", "starting_structure": "a calculated one from the Alexandria database"}, "ground_state": {"method": "r²SCAN", "program": "dft", "energy_above_hull_meV_per_atom": 4, "magnetic_order": "none"}, "notes_on_the_results": {"notes": ["The free electrons' plasma energy is 6.26 eV (6.7 at 19° from c, 6.2 at 32° from a and 5.8 along b). The plasmon is given for light polarised in the direction in which the crystal conducts best. That polarisation's ε₁ first rises through zero at 7.73 eV, but with an ε₂ of 2.6 that is too damped to count as a plasmon. With such a loss a zero counts only if its width is under a fifth of its energy, and this one's width is 5.67 eV. That polarisation has no plasmon up to 24 eV.", "For light polarised in the direction in which the crystal conducts best, the ε₂ of the transitions between bands is already over 1 at 0.3 eV, the lowest energy that is looked at, so no onset is given.", "At 633 nm, depending on the polarisation, the reflectance runs from 65 to 67%, a contrast of 2 points.", "The absorption of a small sphere of it in water has no strong, clear peak between 0.5 and 5 eV, but rises to 79 μm² per μm³ by 5 eV. The sphere's plasmon needs ε₁ near −3.5 and a small ε₂.", "From 7.39 eV to 7.75 eV, ε₁ is negative for one polarisation and positive for another. But to count as hyperbolic it has to be larger in size than ε₂ in both, and no such range is 0.05 eV wide. Within that stretch it comes nearest at 7.60 eV, where ε is −0.14 + 2.7i at 37° from c and 0.15 + 2.7i at 50° from a."]}, "run_times": {"this_property": ["r²SCAN single point with independent-particle optics (10 atoms, 540 k-points, 270-point k-mesh for the optics, 151 bands, k·p interpolation between the k-points): 65 s on 16 vCPUs (AMD EPYC)."]}}